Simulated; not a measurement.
{"formula": "SrPt2ZnIn", "space_group": "I-4m2", "property": "orbital make-up of the electronic states", "method": {"name": "r²SCAN, with Löwdin's projections of the states", "program": "our DFT code", "known_error": "In our tests on 61 crystals, our DFT code and VASP agreed within 0.05 eV on a centre and 1 point on a share nine times in ten, but another choice of orbitals often changes a share by 10 to 60% of itself, and typically moves a centre by 0.1 eV, or by 0.3 for an early metal's d and 0.7 for a metal's p."}, "notes": ["Our DFT code projects the states on free atoms' orbitals, made orthogonal by Löwdin's method, and our own script averages over energy, so counts and shares are approximate.", "A shell's centre is the mean energy of the middle 80% of its filled states, over all its element's atoms, and its marks are the means around their 10% and 90% points. Its count includes its share of the bonds, so a formally empty shell has one too.", "In our tests against measurement (in arXiv:1505.05245 and arXiv:2007.11150), r²SCAN put the d states of Zn and Cd 1.6 to 3.2 eV too high.", "Energies are from the Fermi level, and states are counted down to −12 eV, or −17 for Zn 3d, In 5s and In 5p. A shell may have gaps between its marks, so its centre is a mean and needn't be a level. Weight in a distant band can pull a mark far out, and the centre too.", "Densities of states are of both spins, and are converged to about 5%, except beside narrow peaks and in dips. Those at the Fermi level are averaged over about 0.1 eV, so beside a steep edge they take in its tail.", "The rest of the states lies in shells that aren't named, such as most elements' outer s, or in no orbital, as between the atoms. Most metals' empty p shells aren't projected on, so their neighbours' counts and shares take in part of that weight.", "The empty d shell of Sr is projected on for the shares, and not for the counts.", "The d shell of Sr is wide enough to take in part of the neighbours' states, so its weight at the Fermi level can be too high.", "These states are calculated without spin–orbit coupling, which would split In 5p and Pt 5d."], "structure": {"cell": {"a": 4.282, "c": 11.684}, "sites": [["Sr", "2a", 0, 0, 0], ["Pt", "4e", 0, 0, 0.3871], ["Zn", "2c", 0, 0.5, 0.25], ["In", "2d", 0, 0.5, 0.75]], "relaxed_in": "r²SCAN", "starting_structure": "a calculated one from the Alexandria database"}, "values": {"filled_shells": {"Pt 5d": {"electrons_per_atom": 9.3, "centre_eV": -3.15, "lower_mark_eV": -4.5, "upper_mark_eV": -1.8}, "Zn 3d": {"electrons_per_atom": 10.0, "centre_eV": -7.31, "lower_mark_eV": -7.5, "upper_mark_eV": -7.0}, "In 5s": {"electrons_per_atom": 1.4, "centre_eV": -5.96, "lower_mark_eV": -8.4, "upper_mark_eV": -1.2}, "In 5p": {"electrons_per_atom": 2.4, "centre_eV": -3.51, "lower_mark_eV": -6.5, "upper_mark_eV": -0.4}}, "states_at_the_fermi_level_per_eV_per_atom": 0.39, "mean_states_per_eV_per_atom_in_ranges_from_the_fermi_level": {"−1.5 to 0 eV": 0.35, "−0.3 to 0 eV": 0.42, "0 to 0.3 eV": 0.39, "0 to 1.5 eV": 0.45}, "shares_at_the_fermi_level_percent": {"In 5p": 28, "Pt 5d": 26, "Sr 4d": 16, "In 5s": 5, "the rest": 25}, "states_at_the_fermi_level_per_eV_per_atom_of_its_element": {"Sr 4d": 0.31, "Pt 5d": 0.26, "Zn 3d": 0.007, "In 5s": 0.09, "In 5p": 0.54}}, "ground_state": {"method": "r²SCAN", "program": "our DFT code", "energy_above_hull_meV_per_atom": 54, "magnetic_order": "none"}, "notes_on_the_results": {"notes": ["Within 1.5 eV of the Fermi level the density of states, per eV and atom and averaged over about 0.1 eV, is highest (0.49) at +0.90 eV. Within 1.5 eV of the Fermi level it is lowest (0.27) at −1.25 eV."]}, "run_times": {"this_property": ["Our DFT code, r²SCAN single point with density of states, 2 runs (5 atoms, 9×9×9 k-mesh, 16×16×16 k-mesh for the density of states): 60 to 69 s each on 4 vCPUs (AMD EPYC).", "Of these, the runs added for the analysis of the shells (methods run: r²SCAN) used 4.6 vCPU-minutes.", "Of these, the runs added for the analysis of the Fermi level (methods run: r²SCAN) used 4.0 vCPU-minutes.", "A calculation may also rest on runs that weren't added for it."]}}